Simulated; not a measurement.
{"formula": "CaHfSiO5", "space_group": "C2/c", "property": "relaxed structure and formation energy", "method": {"name": "r²SCAN", "program": "dft", "known_error": "On oxides and halides in our tests, it missed measured formation enthalpies by 0.07 eV per atom and volumes by 1% on average. Its competing phases and elements may have used any of our builds. Put on one zero, their energies agreed within 0.13 meV per atom in nine of ten, but about one magnetic run in fifty ended in another state."}, "notes": ["The values with spin–orbit coupling rest on a further run, with no atom moved. All the others leave it out.", "The hull is built from a list of measured and predicted phases of these elements, in the same method. Most of those were relaxed by a learned potential and then loosely by DFT, which in a few left the potential's cell as it was.", "In our tests the cohesive energies of 22 transition metals missed by 0.4 eV per atom on average, and a compound carries its elements' errors in proportion.", "A label such as O1 counts that element's sites, in the structure's order.", "The formation energy is relative to fcc Ca, hcp Hf, diamond Si and O₂ molecules.", "Our list of phases has no other structure of this formula, so none was compared.", "The gap in r²SCAN is typically 20 to 30% too narrow, by our tests."], "caution": "Some of these results are doubtful; see the notes after them.", "structure": {"cell": {"a": 6.738, "b": 8.904, "c": 7.367, "beta": 113.47}, "sites": [["Ca", "4e", 0, 0.3342, 0.25], ["Hf", "4a", 0, 0, 0], ["Si", "4e", 0, 0.6795, 0.25], ["O", "4e", 0, 0.0867, 0.25], ["O", "8f", 0.1064, 0.2141, 0.6302], ["O", "8f", 0.1753, 0.4345, 0.907]], "relaxed_in": "r²SCAN", "before_relaxation": {"source": "a calculated one from the Alexandria database", "space_group": "C2/c", "cell": {"a": 6.827, "b": 8.953, "c": 7.439, "beta": 113.75}, "sites": [["Ca", "4e", 0, 0.3326, 0.25], ["Hf", "4a", 0, 0, 0], ["Si", "4e", 0, 0.6786, 0.25], ["O", "4e", 0, 0.0846, 0.25], ["O", "8f", 0.1026, 0.2147, 0.6274], ["O", "8f", 0.1773, 0.4363, 0.9045]]}}, "values": {"formation_energy_eV_per_atom": -3.467, "energy_above_hull_meV_per_atom": 7, "cohesive_energy_eV_per_atom": 6.88, "band_gap_eV": 5.59, "gap_is_direct": false, "least_direct_gap_eV": 5.6, "density_g_per_cm3": 5.35, "volume_Å3_per_atom": 12.67, "magnetic_order": "none", "formation_energy_with_spin_orbit_eV_per_atom": -3.465, "band_gap_with_spin_orbit_eV": 5.56, "least_direct_gap_with_spin_orbit_eV": 5.58, "dimensions_of_bonding": 3, "is_polar": false, "nearest_neighbours_Å": {"Si–O": 1.64, "Hf–O": 2.0, "Ca–O": 2.2}, "neighbours": {"Ca": "7 O (5 at 2.20 to 2.48 and 2 at 2.81 Å) [2 more O at 3.31 Å]", "Hf": "6 O (2 at 2.00, 2 at 2.10 and 2 at 2.13 Å) [HfO₆ octahedron, angles 87 to 93°]", "Si": "4 O at 1.64 Å [SiO₄ tetrahedron, angles 103 to 113°]", "O1": "2 Hf at 2.00 Å (135° apart) and 1 Ca at 2.20 Å", "O2": "1 Si at 1.64 Å, 1 Hf at 2.13 Å (Si–O–Hf 128°) and 2 Ca at 2.48 and 2.81 Å", "O3": "1 Si at 1.64 Å, 1 Hf at 2.10 Å (Si–O–Hf 140°) and 1 Ca at 2.43 Å"}, "shortest_distances_of_other_pairs_Å": {"Ca–Si": 3.07, "Hf–Si": 3.4, "Ca–Hf": 3.46, "Hf–Hf": 3.68}, "lowest_mixture_of_other_formulas": [{"formula": "CaSiO3", "space_group": "P-1", "share_of_atoms": 0.625, "formation_energy_eV_per_atom": -3.277, "structure_is_from": "the Materials Project"}, {"formula": "HfO2", "space_group": "P2_1/c", "share_of_atoms": 0.375, "formation_energy_eV_per_atom": -3.802, "structure_is_from": "the Materials Project"}], "energy_above_that_mixture_meV_per_atom": 7}, "notes_on_the_results": {"notes": ["A learned potential took the relaxation's first steps, and DFT finished it. Its relaxation looked for no distortion of lower symmetry, except any that an order of spins or orbitals brings. A separate calculation of its harmonic phonons, in the same method, gave an imaginary mode. That may mean that the crystal would distort at 0 K. These values are for the structure as given.", "Through its 7 O, Ca shares edges with 2 Ca, 4 Hf and 1 Si, and corners with 4 Si. Through its 6 O, Hf shares edges with 4 Ca, and corners with 2 Hf (Hf–O–Hf 135°) and 4 Si. Through its 4 O, Si shares an edge with 1 Ca, and corners with 4 Ca and 4 Hf.", "No moments survive from a start with parallel spins.", "The band gap is indirect, from a point near k = (0, 0.37, 0) to Γ. At their nearest, the two edges' k-points lie 0.26 Å⁻¹ apart. The least direct gap lies at Γ. Here k is in the reciprocal axes of the conventional cell."]}, "run_times": {"relaxation_and_ground_state": ["The learned potential PET-MAD, first guess at the structure, which DFT may not use (16 atoms): 10 s on 4 vCPUs (Intel Xeon).", "r²SCAN single point, 2 runs (16 atoms): 7 s (30 k-points) and 17 s (48 k-points, spin-polarised) on 4 vCPUs (AMD EPYC).", "r²SCAN single point (16 atoms, 245 k-points): 11 s on 16 vCPUs (AMD EPYC).", "r²SCAN relaxation (16 atoms, 48 k-points, 5 steps): 9 s on 16 vCPUs (AMD EPYC).", "r²SCAN single point with band energies (16 atoms, 48 k-points, bands at 117 k-points): 11 s on 16 vCPUs (AMD EPYC).", "r²SCAN single point with band energies (16 atoms, 48 k-points, bands at 39 k-points): 16 s on 4 vCPUs (AMD EPYC).", "r²SCAN+SOC single point with band energies (16 atoms, 30 k-points, bands at 12 k-points): 9 s on 16 vCPUs (AMD EPYC).", "Together these used 14 vCPU-minutes."]}}